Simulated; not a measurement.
{"material": "amorphous SiO₂/largely crystalline HfO₂ with an oxide layer of 50% Ac and 50% Sn", "family": "dipole layers between amorphous silica and largely crystalline hafnia", "design": {"dopant": "Ac", "codopant": "Sn", "share": 50}, "added_cations_1e14_per_cm2": {"Ac": 3.63, "Sn": 3.63}, "method": "Learned potentials made this structure. NEP89 quenched the two films, and PET-MAD relaxed them, and then, with every mass set to 25 u, melted the middle of the stack at 5000 K, held it at 3200 K for 4.5 ps, cooled it to 1400 K in 9 ps and then to 100 K, and relaxed it. r²SCAN at 500 eV (PAW, Γ point, dipole correction) then relaxed it for up to 12 steps, towards 0.12 eV/Å. Atoms tagged 0 stayed where the potentials put them, and those tagged 2 moved as one body. The undoped stacks' and crystalline oxides' values were calculated beforehand in the DFT code, with the same PAW files. A threshold shift is the vacuum step of a blank, which is the same stack with a layer of HfO₂, less this stack's.", "check_against_measurements": "This method missed its check: for six elements, differences between mean shifts were 0.32 V off, where 0.25 was allowed and predicting no change gives 0.44. That supports a large change's direction, and not its size. The other quantities are unchecked. No measured shift was compared for Ac. No measured shift was compared for Sn.", "limits": "There is no silicon channel, gate metal or fixed charge, and the layer was put at the interface by hand. The potentials have no explicit long-range electrostatics. PET-MAD's energies favour large dipoles more than r²SCAN's do, so it probably exaggerates differences between layers. The slab's free faces can set its gap. The melt's height is fixed by an assumed volume for each oxide, which the added thickness mostly repeats.", "note": "This is one small glass. Its step scatters from glass to glass by 0.6 to 1.2 V, depending on the layer, so only the mean of many is a prediction. A state's shares are as the DFT code divides it among the atoms, and another division would give other shares.", "zero_of_the_shifts": "The blank only adds HfO₂ to HfO₂, which should shift nothing, yet its vacuum step lies 0.26 ± 0.05 V from that of the stack with no layer, for an unknown cause. So the zero of these shifts is unsure by about that much, and those from the blank were mostly more negative than the measured ones.", "threshold_shift_of_all_cells_V": {"mean": -0.503, "standard_error": 0.077, "cells": 111, "mean_from_the_stack_with_no_layer": -0.244}, "r2SCAN": {"vacuum_step_hafnia_less_silica_eV": -1.089, "slab_gap_eV": 2.525, "highest_filled_state_shares": {"O": 0.96, "Si": 0.0, "Hf": 0.04, "Sn": 0.0, "Ac": 0.0}, "lowest_empty_state_shares": {"O": 0.59, "Si": 0.03, "Hf": 0.02, "Sn": 0.34, "Ac": 0.02}, "threshold_shift_V": -0.856, "largest_force_left_eV_per_angstrom": 0.116, "dopants": {"Ac": {"effective_coordination_number": 5.01, "oxygen_bond_angstrom": 2.509, "share_of_its_oxygens_on_Si": 0.47, "share_of_its_oxygens_on_Hf": 0.53}, "Sn": {"effective_coordination_number": 5.31, "oxygen_bond_angstrom": 2.029, "share_of_its_oxygens_on_Si": 0.44, "share_of_its_oxygens_on_Hf": 0.38}}, "Si_O_Si_bridges": 42, "oxygens_on_one_Si": 12, "O_O_bonds": 0}, "structure_from_the_learned_potentials": {"cell_angstrom": [10.5, 10.5, 30.0], "elements": "O O O O O Si Si O Si Si Si Si O O O O O O Si O O O Si O Si Si O Si Si O O O O O O Si O O O O Si O O O O Si Si Si O O O Si Si Si O O O O O O O Si O O O Si O O Si Si O O Hf Hf O Hf Hf O Hf O O O O O Hf O O O O Hf O O Hf Hf Hf Hf Hf O Hf O O Hf Hf O O O O O O O O Hf O O Hf O Hf O O O O O Hf O O Hf O O O O O Hf O O O O Hf O Hf O O O Hf O O Sn O O O O O Ac O O O Sn Ac Sn Sn O O O Ac Ac O O", "tags": "1110001010101101001111000100110001011100111010110101001111011100011100002121211222111211111221211111222121112222222222212111111221222111211212221111111111111111111111", "positions_angstrom": [[5.653, 4.075, 12.617], [2.128, 8.64, 10.682], [0.496, 9.102, 12.714], [3.056, 2.138, 5.38], [9.836, 2.84, 7.673], [6.588, 8.017, 8.63], [1.592, 6.592, 14.236], [6.633, 6.939, 7.426], [2.307, 8.254, 9.096], [5.746, 5.693, 6.938], [6.336, 3.51, 11.219], [9.728, 3.36, 6.119], [9.836, 9.391, 10.396], [6.929, 9.914, 14.79], [7.892, 8.933, 8.475], [7.819, 0.504, 10.064], [4.562, 0.267, 6.548], [6.863, 2.815, 7.613], [7.597, 6.326, 10.608], [8.682, 4.266, 13.535], [7.255, 2.345, 11.799], [6.42, 7.3, 10.071], [1.737, 2.535, 6.214], [1.404, 1.349, 7.29], [3.181, 6.99, 6.793], [10.367, 6.798, 9.43], [0.522, 5.616, 8.622], [4.098, 9.515, 7.414], [0.574, 8.619, 11.204], [3.752, 9.065, 14.956], [2.936, 9.624, 8.566], [5.341, 8.984, 8.303], [10.031, 4.957, 6.244], [1.646, 1.467, 12.137], [1.696, 6.51, 6.392], [0.384, 2.058, 11.392], [5.064, 9.084, 12.86], [2.756, 7.334, 13.328], [3.284, 7.019, 8.428], [5.412, 4.876, 8.299], [6.062, 10.258, 13.462], [0.456, 1.813, 9.795], [7.203, 4.756, 10.656], [1.871, 3.975, 6.983], [5.212, 1.134, 13.56], [6.883, 3.196, 6.018], [1.924, 3.699, 15.119], [10.245, 4.331, 13.195], [3.531, 8.483, 6.292], [0.504, 3.397, 14.339], [0.426, 2.668, 5.258], [4.197, 8.01, 13.784], [5.512, 3.273, 8.413], [0.095, 1.511, 8.246], [8.772, 6.534, 9.508], [5.173, 6.759, 14.064], [0.199, 7.033, 11.004], [0.369, 5.858, 13.393], [6.562, 4.777, 5.889], [0.715, 8.023, 8.676], [9.571, 1.237, 11.996], [8.79, 9.982, 9.277], [9.449, 0.382, 8.148], [4.343, 6.039, 6.213], [8.344, 2.953, 5.411], [8.044, 0.986, 11.567], [5.449, 2.929, 10.004], [2.272, 5.299, 15.002], [0.892, 5.282, 7.084], [4.426, 1.811, 6.171], [4.299, 2.592, 7.594], [5.72, 2.302, 5.323], [7.408, 1.665, 24.312], [0.368, 3.23, 20.593], [2.155, 0.522, 24.731], [8.79, 0.149, 19.41], [3.907, 1.672, 24.311], [5.883, 6.704, 20.689], [7.19, 9.799, 16.826], [2.152, 5.775, 24.739], [0.404, 2.925, 22.733], [9.155, 8.215, 24.68], [1.779, 1.707, 20.31], [8.111, 0.954, 17.473], [2.293, 10.433, 19.365], [5.659, 0.521, 24.734], [4.233, 3.631, 18.849], [9.376, 2.042, 19.77], [0.918, 7.662, 15.238], [7.551, 2.916, 20.608], [8.904, 9.533, 21.039], [0.402, 5.45, 22.924], [3.902, 6.925, 24.309], [4.135, 7.954, 20.659], [9.155, 9.583, 23.202], [5.604, 1.86, 18.265], [5.551, 5.204, 19.373], [0.287, 7.361, 17.963], [8.757, 6.782, 17.813], [7.651, 9.029, 18.752], [9.152, 5.773, 24.742], [0.404, 1.668, 24.312], [5.656, 9.586, 23.206], [5.668, 9.203, 21.054], [5.654, 5.777, 24.738], [3.846, 6.787, 16.707], [3.683, 8.856, 18.927], [2.19, 4.16, 21.05], [7.407, 0.2, 22.914], [5.654, 2.964, 24.686], [9.155, 2.96, 24.694], [2.154, 9.589, 23.203], [2.151, 8.216, 24.675], [0.404, 8.176, 22.722], [7.405, 6.922, 24.311], [0.404, 0.203, 22.916], [9.154, 4.332, 23.219], [7.414, 2.923, 22.733], [5.651, 8.218, 24.681], [5.636, 3.86, 21.043], [3.905, 8.177, 22.723], [2.305, 9.887, 17.121], [0.425, 9.088, 16.874], [2.408, 9.361, 20.995], [5.946, 8.233, 16.581], [7.434, 8.071, 20.63], [0.398, 4.118, 18.875], [7.409, 8.172, 22.724], [3.904, 5.45, 22.926], [6.055, 4.523, 15.102], [3.908, 0.203, 22.918], [5.654, 4.338, 23.216], [2.156, 2.963, 24.686], [6.926, 1.15, 19.896], [3.737, 6.201, 19.582], [8.477, 6.639, 19.735], [0.403, 6.924, 24.308], [3.097, 2.798, 14.441], [3.599, 2.791, 20.606], [9.153, 0.516, 24.732], [9.271, 5.188, 16.876], [7.406, 5.449, 22.925], [2.152, 4.336, 23.215], [3.906, 2.925, 22.729], [0.211, 10.251, 18.61], [5.746, 6.347, 16.047], [4.034, 1.144, 19.428], [1.623, 3.365, 16.637], [7.594, 6.667, 15.007], [9.11, 4.126, 21.149], [0.109, 3.653, 11.759], [9.626, 3.027, 17.144], [5.402, 2.377, 16.395], [5.373, 10.492, 17.403], [7.858, 6.723, 12.172], [4.087, 8.879, 16.979], [9.0, 8.448, 14.014], [7.054, 5.428, 13.549], [5.088, 2.863, 14.547], [7.375, 10.304, 12.462], [6.914, 3.537, 18.805], [6.605, 6.002, 17.815], [2.029, 5.605, 17.985], [1.913, 0.193, 13.998], [8.876, 8.527, 16.518], [10.498, 10.283, 15.286]]}, "structure_after_r2SCAN": {"cell_angstrom": [10.5, 10.5, 30.0], "elements": "O O O O O Si Si O Si Si Si Si O O O O O O Si O O O Si O Si Si O Si Si O O O O O O Si O O O O Si O O O O Si Si Si O O O Si Si Si O O O O O O O Si O O O Si O O Si Si O O Hf Hf O Hf Hf O Hf O O O O O Hf O O O O Hf O O Hf Hf Hf Hf Hf O Hf O O Hf Hf O O O O O O O O Hf O O Hf O Hf O O O O O Hf O O Hf O O O O O Hf O O O O Hf O Hf O O O Hf O O Sn O O O O O Ac O O O Sn Ac Sn Sn O O O Ac Ac O O", "tags": "1110001010101101001111000100110001011100111010110101001111011100011100002121211222111211111221211111222121112222222222212111111221222111211212221111111111111111111111", "positions_angstrom": [[5.722, 4.332, 12.38], [2.139, 8.626, 10.711], [0.484, 8.955, 12.793], [3.056, 2.138, 5.38], [9.836, 2.84, 7.673], [6.588, 8.017, 8.63], [1.776, 6.344, 14.391], [6.633, 6.939, 7.426], [2.32, 8.256, 9.121], [5.746, 5.693, 6.938], [6.415, 3.56, 11.144], [9.728, 3.36, 6.119], [9.885, 9.365, 10.4], [7.185, 9.524, 15.038], [7.892, 8.933, 8.475], [7.813, 0.402, 10.177], [4.562, 0.267, 6.548], [6.863, 2.815, 7.613], [7.625, 6.277, 10.619], [8.8, 4.193, 13.437], [7.166, 2.316, 11.838], [6.448, 7.266, 10.065], [1.737, 2.535, 6.214], [1.404, 1.349, 7.29], [3.181, 6.99, 6.793], [10.396, 6.798, 9.452], [0.522, 5.616, 8.622], [4.098, 9.515, 7.414], [0.581, 8.576, 11.249], [3.933, 8.705, 15.365], [2.936, 9.624, 8.566], [5.341, 8.984, 8.303], [10.031, 4.957, 6.244], [1.63, 1.209, 12.175], [1.696, 6.51, 6.392], [0.435, 1.939, 11.425], [5.223, 8.85, 13.203], [2.918, 7.196, 13.544], [3.284, 7.019, 8.428], [5.412, 4.876, 8.299], [6.258, 10.004, 13.782], [0.48, 1.765, 9.801], [7.393, 4.672, 10.457], [1.871, 3.975, 6.983], [5.325, 0.806, 14.073], [6.883, 3.196, 6.018], [1.952, 3.47, 15.272], [10.382, 4.189, 13.237], [3.531, 8.483, 6.292], [0.604, 3.232, 14.387], [0.426, 2.668, 5.258], [4.376, 7.754, 14.115], [5.512, 3.273, 8.413], [0.095, 1.511, 8.246], [8.806, 6.615, 9.541], [5.31, 6.473, 14.363], [0.262, 6.979, 11.024], [0.523, 5.72, 13.492], [6.562, 4.777, 5.889], [0.742, 8.017, 8.689], [9.544, 1.261, 12.005], [8.803, 9.967, 9.304], [9.449, 0.382, 8.148], [4.343, 6.039, 6.213], [8.344, 2.953, 5.411], [8.003, 0.963, 11.672], [5.478, 2.924, 9.985], [2.458, 5.012, 15.056], [0.892, 5.282, 7.084], [4.426, 1.811, 6.171], [4.299, 2.592, 7.594], [5.72, 2.302, 5.323], [7.674, 0.932, 24.76], [0.652, 2.544, 21.035], [2.421, -0.212, 25.179], [8.969, -0.472, 19.83], [4.174, 0.939, 24.76], [6.145, 6.04, 21.044], [7.398, 9.286, 17.103], [2.418, 5.042, 25.187], [0.671, 2.192, 23.181], [9.421, 7.482, 25.129], [2.044, 1.016, 20.763], [8.096, 0.459, 17.951], [2.558, 9.773, 19.805], [5.926, -0.212, 25.183], [4.538, 2.934, 19.336], [9.608, 1.402, 20.229], [1.073, 7.342, 15.448], [7.806, 2.318, 21.068], [9.132, 8.886, 21.44], [0.669, 4.717, 23.373], [4.169, 6.192, 24.757], [4.378, 7.276, 21.059], [9.422, 8.85, 23.651], [5.892, 1.215, 18.741], [5.79, 4.568, 19.714], [0.434, 6.975, 18.265], [8.957, 6.368, 18.158], [7.876, 8.41, 19.083], [9.419, 5.04, 25.19], [0.67, 0.935, 24.76], [5.923, 8.853, 23.654], [5.929, 8.515, 21.498], [5.921, 5.044, 25.187], [4.034, 6.269, 17.022], [4.03, 8.248, 19.339], [2.461, 3.456, 21.528], [7.674, -0.533, 23.362], [5.921, 2.23, 25.134], [9.422, 2.227, 25.143], [2.42, 8.856, 23.651], [2.418, 7.483, 25.123], [0.67, 7.443, 23.17], [7.672, 6.189, 24.759], [0.67, -0.53, 23.365], [9.421, 3.599, 23.668], [7.681, 2.19, 23.181], [5.917, 7.484, 25.129], [5.894, 3.225, 21.496], [4.172, 7.444, 23.171], [2.525, 9.294, 17.662], [0.627, 8.726, 17.164], [2.66, 8.632, 21.403], [6.173, 7.721, 16.911], [7.673, 7.424, 21.047], [0.737, 3.435, 19.314], [7.676, 7.439, 23.173], [4.17, 4.716, 23.374], [6.07, 4.088, 15.116], [4.175, -0.53, 23.367], [5.921, 3.604, 23.665], [2.423, 2.23, 25.135], [7.143, 0.547, 20.401], [3.968, 5.557, 19.949], [8.704, 6.04, 20.058], [0.669, 6.191, 24.757], [3.135, 2.43, 14.766], [3.882, 2.116, 21.06], [9.42, -0.217, 25.181], [9.534, 4.758, 17.306], [7.673, 4.716, 23.373], [2.418, 3.603, 23.664], [4.173, 2.192, 23.178], [0.347, 9.77, 18.947], [5.926, 5.845, 16.305], [4.304, 0.456, 19.894], [1.63, 3.185, 16.798], [7.715, 6.167, 15.197], [9.4, 3.473, 21.603], [0.326, 3.545, 11.812], [9.746, 2.533, 17.678], [5.587, 2.084, 16.97], [5.548, 10.001, 17.671], [7.824, 6.594, 12.219], [4.3, 8.338, 17.353], [9.236, 7.946, 14.251], [7.056, 5.202, 13.581], [5.078, 2.398, 15.178], [7.409, 10.321, 12.674], [7.234, 2.96, 19.254], [6.728, 5.374, 18.075], [2.109, 5.168, 18.352], [2.07, -0.096, 14.032], [9.076, 8.106, 16.752], [10.824, 9.99, 15.627]]}, "run_times": ["melt and quench of 2 cells with the learned potential PET-MAD, 64 runs (166 atoms): 2,729 to 7,114 s each on 4 vCPUs (AMD EPYC, Intel Xeon).", "r²SCAN relaxation, 127 runs (166 atoms): 375 to 3,554 s each on 16 vCPUs (AMD EPYC, Intel Xeon).", "HSE06 single point, 3 runs (166 atoms): 745 to 1,917 s each on 16 vCPUs (AMD EPYC, Intel Xeon)."]}